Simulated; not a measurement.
{"formula": "La3YO6", "space_group": "R-3", "property": "point defect", "of": {"defect": "V on Y's site", "site": ["Y", "3a", 0, 0, 0]}, "method": {"name": "r²SCAN supercell at one k-point, searched from several starting structures in PBEsol, relaxed in VASP, given its energies by single points in our DFT code, corrected for its size, and set against HSE06's band edges", "program": "VASP 6.6.1 for the supercells' structures, with our DFT code for their energies, our DFT code for the band edges and the permittivity, and pydefect 0.10.1 for the correction", "known_error": "Twenty-nine levels of Ti to Cu, nearly all in tetrahedral semiconductors, were 0.2 eV from measured ones on average, but both in gaps of over 3.5 eV were 0.8 too high; formation energies were 0.5 eV off for Schottky and Frenkel pairs, nearly all in halides, and a like calculation of neutral oxygen vacancies was 0.8 eV off. All those tests but the oxygen vacancies' had VASP's energies for the supercells, and not our DFT code's. The cells weren't relaxed again in our DFT code, which would usually change the energies only slightly. A capture's relaxation and emission peak are more sensitive to that."}, "notes": ["The remaining notes are on the crystal's structure and ground state.", "The gap in r²SCAN is typically 20 to 30% too narrow, by our tests."], "caution": "Some of these results are doubtful; see the notes after them.", "values": {"host_band_gap_eV": 5.38, "stable_charges": [2, 1, 0, -1], "transition_levels": [{"charges": "+2/+1", "above_valence_band_eV": 2.34, "below_conduction_band_eV": 3.04}, {"charges": "+1/0", "above_valence_band_eV": 3.13, "below_conduction_band_eV": 2.25}, {"charges": "0/-1", "above_valence_band_eV": 4.14, "below_conduction_band_eV": 1.25}], "formation_energy_with_fermi_level_at_valence_band_top_eV": {"+2": -4.65, "+1": -2.31, "0": 0.82, "-1": 4.96}, "formation_energy_with_fermi_level_in_mid_gap_eV": 0.39, "growth_for_these_energies": {"favours_the_defect": "most", "chemical_potentials_from_elements_at_0_K_eV": {"V": -2.12, "Y": -4.6}, "in_equilibrium_with": ["solid La₂O₃ from the Materials Project", "solid Y₂O₃ from the Materials Project", "solid LaVO₃"]}, "unpaired_electrons": {"+2": 0, "+1": 1, "0": 2, "-1": 3}, "capture_of_a_carrier": {"charge_before": 2, "captures": "electron", "zero_phonon_line_eV": 3.04, "relaxation_energy_eV": 0.91, "mean_phonon_energy_meV": 68, "huang_rhys_factor": 13.5, "classical_barrier_to_nonradiative_capture_eV": 1.25, "emission_peak_if_radiative_eV": 2.13, "emission_width_at_300_K_eV": 0.63}}, "structure": {"cell": {"a": 10.145, "c": 11.787}, "sites": [["La", "18f", 0.0384, 0.2661, 0.2089], ["Y", "3a", 0, 0, 0], ["Y", "3b", 0, 0, 0.5], ["O", "18f", 0.0274, 0.1845, 0.8776], ["O", "18f", 0.0303, 0.2121, 0.4056]], "relaxed_in": "r²SCAN", "starting_structure": "a calculated one from the Alexandria database"}, "ground_state": {"method": "r²SCAN", "program": "our DFT code", "energy_above_hull_meV_per_atom": 4, "magnetic_order": "none"}, "notes_on_the_results": {"notes": ["Charges from +2 to −2 were calculated, in a supercell of 60 atoms whose images lie 10.1 Å apart. There, at one mean-value k-point, away from Γ, VASP relaxed 24 defect structures with PBEsol, and then, with r²SCAN, the best at each charge that the defect held. A relaxation stops, often at its first step in the second functional, once it is predicted to gain under 4 meV more in the first or 8 meV in the second, and that gain is counted. One that runs out of steps may have up to 50 meV left. The size correction (after Kumagai and Oba) uses a static permittivity of 14.9 to 16.6 by axis. Of two sites it is on the one that is lowest at a charge of +2, by 0.98 eV in PBEsol. Its other charges were started only there, and on another site its levels may differ.", "Aligned by the mean electrostatic potential, HSE06's valence-band top lies 0.69 eV below r²SCAN's, and its conduction-band bottom 0.36 eV above r²SCAN's, whose gap is 4.34 eV with the supercell's settings. Unless it is said below, a deep level stays put while those edges move, so its depth changes by that edge's shift.", "The formation energies and levels are from single points in our DFT code with r²SCAN, at the same k-point, on the structures that VASP relaxed: the perfect cell's and the defect's at charges of +2, +1, 0, −1 and −2. The elements' energies are our DFT code's too, as the chemical potentials are. The structures, the spins, the orbitals that decide which states count and the relaxation that follows a capture are VASP's. So are r²SCAN's own gap and band edges above.", "At a charge of +2, it has 6 O at 1.92 to 1.94 Å, where Y had 6 O at 2.27 Å. At a charge of +1, with one unpaired electron and 89% of the atoms' spin on one V, it has 6 O at 1.91 to 2.09 Å, where Y had 6 O at 2.27 Å. At a charge of 0, with two unpaired electrons and 97% of the atoms' spin on one V, it has 6 O at 2.10 Å, where Y had 6 O at 2.27 Å. At a charge of −1, with three unpaired electrons and 95% of the atoms' spin on one V, it has 6 O at 2.20 Å, where Y had 6 O at 2.27 Å.", "These energies put the crystal 4 meV per atom above its competing phases of other formulas, which is within the functional's error, so it is taken as level with them, which narrows the chemical potentials' range or fixes them.", "At a charge of +2 the defect can capture an electron from the conduction-band bottom, which frees 3.04 eV. The atoms then move, and give 0.91 eV to phonons, so the emission peaks at 2.13 eV. Of that relaxation, 0.37 eV is the correction for the cell's size, mostly for the ions' polarisation beyond it. The motion and its forces are only those within the cell. By the forces that set off that motion, the phonons' mean energy is 68 meV, and so the Huang–Rhys factor is 13. That makes the band 0.58 eV wide at half its height in the cold, and 0.63 eV at 300 K. The two states' parabolas cross 1.2 eV up, which is the classical barrier to capture without light. Any error in HSE06's gap passes into these energies. Stiff modes rule the phonons' mean energy, so the Huang–Rhys factor is a lower bound. This isn't the light of a transition within V's own d or f shells, which wasn't calculated. In our tests in GaN, this method's emission peaks were 0.15 to 0.9 eV too low.", "Where V has a partly filled d or f shell, its levels are less sure, since r²SCAN misplaces such a shell. Much of the conduction-band bottom lies on La, whose 4f levels r²SCAN misplaces, so the defect's levels are less sure than usual.", "With the Fermi level at the valence-band top, the formation energy is 12.31 eV at a charge of −2. By these runs that charge is never stable, and in a larger cell the defect may not keep it.", "O₂ is taken as no richer than at 1000 K and 1 bar, and all else is at 0 K. With the Fermi level less than 2.33 eV above the valence-band top, or less than 0.42 eV below the conduction-band bottom, its energy is below zero, so it would form until it had pushed the Fermi level back.", "Only the nearest neighbours are listed, so longer bonds may be left out. HSE06 often makes so wide a gap too narrow, by a few tenths of an eV or, in the widest, by over 2 eV, so levels may lie further from one edge or both than is given, and one just inside the true gap may be missed. The edges' error also passes into the formation energies of charged states, and of those with a shallow or localised carrier.", "The remaining notes are on the crystal's structure and ground state.", "Learned potentials relaxed some other structures of this formula and put them higher, and DFT didn't calculate them, so one may still be lower."]}, "run_times": {"this_property": ["Our DFT code, r²SCAN single point, 7 runs: from 11 s (20 atoms, 32 k-points) to 2.1 min (60 atoms, 1 k-point, spin-polarised, charged cell) on 4 vCPUs (Intel Xeon), summing to 7.9 min.", "Our DFT code, HSE06 single point with band energies (20 atoms, 3×3×3 k-mesh, bands at 1 k-point): 72 s on 16 vCPUs (AMD EPYC).", "Our DFT code, r²SCAN single point with band energies (20 atoms, 54 k-points, bands at 4 k-points): 6 s on 16 vCPUs (AMD EPYC).", "Our DFT code, r²SCAN DFPT Γ-point phonons, permittivity and Born charges with their ground state (20 atoms, 32 k-points, further k-points of its own for the field's response): 32 s on 16 vCPUs (AMD EPYC).", "pydefect, finite-size charge corrections, 27 runs: 2 to 4 s each on 4 vCPUs (AMD EPYC), summing to 61 s.", "Its runs, timed or not, include those on the perfect crystal, and any on an element, but not those behind its hull of competing phases."]}}